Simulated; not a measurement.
{"material": "amorphous Si₀.₈Zn₀.₂O₁.₈ on 4H-SiC", "family": "amorphous insulators on GaN and silicon carbide", "design": {"channel": "4H-SiC", "host": "Si", "guest": "Zn", "share": 0.2, "nitrogen": 0}, "what": "one cell of amorphous Si₀.₈Zn₀.₂O₁.₈", "formula": "Zn8O72Si32", "method": "Quenched from the melt with the learned potential PET-MAD, which also gave the vibrations, and relaxed with its cell in r²SCAN (our DFT code). The gap with vibrations is from one snapshot, so its difference from the gap at rest is noisy. A gap is at Γ. It passes over one filled level for every 20 anions, and up to as many empty ones that are spread over fewer than ten atoms. The optical permittivity is from r²SCAN in VASP.", "check_against_measurements": {"summary": "Barriers for holes were compared with 18 photoemission values from three groups, mostly of simple oxides on GaN. A change of insulator within one group's values was 0.63 eV off, against 1.03 eV for predicting no change, but among the metal oxides alone it was hardly better than predicting no change. Barriers for electrons failed the same check (1.6 eV off, no better than no change), and oxynitrides, the interface's own dipole and the other properties are unchecked.", "properties": {"barrier for holes": {"bar": "missed, with an error in a change of 0.63 eV, where 0.5 was allowed and predicting no change gives 1.03", "least_change_taken_as_resolved": "0.65 eV"}}, "failed": {"barrier for electrons": "an error in a change of 1.63 eV, against a bar of 0.50 and 1.60 for predicting no change"}}, "known_limit": "Against 12 measured cases on GaN and SiC, ten of this method's conduction edges were within about 0.8 eV, as often high as low. MgO's was about 3 eV too low, and that of an oxide of Al and Ti 1.5 eV too high. So a change in the barrier for electrons between insulators was no better than predicting none.", "caveats": ["By our own rule, a cell is partly crystallised if its cations' strongest Bragg peak is over half a perfect crystal's. Glassy ones have 0.15 to 0.4 of it, and some lie between.", "The hybrid's gaps of these glasses can miss those of real films by about 2 eV either way. Silica's is 9.9 eV against a measured 8.9 (Afanas'ev and Stesmans, 2000), and MgO's barriers on GaN are 2.3 eV for holes and 0.1 for electrons, against a measured 1.2 and 2.8 (Supardan and colleagues, 2019)."], "quench_ps": 13.8, "partly_crystallised": false, "density_g_cm3": 2.73, "optical_permittivity_zz": 2.351, "gap_ev": {"r2scan": 4.414, "hse06": 5.66, "dielectric_dependent_pbe0": 8.272, "dielectric_dependent_pbe0_with_vibrations": 7.805}, "cations": {"Si": {"anions_around": 4.062, "median_bond_angstrom": 1.625}, "Zn": {"anions_around": 3.5, "median_bond_angstrom": 1.95}}, "largest_force_left_ev_angstrom": 0.036, "structure_from_learned_potential": {"lattice_angstrom": [[11.661, 0.0, 0.0], [0.0, 11.661, 0.0], [0.0, 0.0, 11.661]], "sites_fractional": [["O", 0.1233, 0.5823, 0.1907], ["O", 0.9397, 0.018, 0.4451], ["O", 0.922, 0.9561, 0.2314], ["O", 0.7258, 0.4381, 0.5199], ["Si", 0.2211, 0.0439, 0.5827], ["Si", 0.9594, 0.2964, 0.336], ["Si", 0.013, 0.8528, 0.2347], ["Si", 0.8526, 0.4303, 0.1327], ["O", 0.9275, 0.7517, 0.814], ["O", 0.0531, 0.8348, 0.3715], ["O", 0.2284, 0.0447, 0.7238], ["Si", 0.4035, 0.3262, 0.4939], ["O", 0.5019, 0.0298, 0.9746], ["O", 0.8488, 0.5385, 0.8294], ["O", 0.9497, 0.3392, 0.8709], ["Zn", 0.245, 0.1331, 0.1154], ["Si", 0.4353, 0.7873, 0.3503], ["O", 0.0685, 0.6885, 0.9915], ["O", 0.3092, 0.3781, 0.5796], ["Si", 0.6246, 0.1092, 0.3001], ["O", 0.7404, 0.042, 0.343], ["Si", 0.9122, 0.2392, 0.9614], ["O", 0.412, 0.6333, 0.8506], ["Si", 0.7192, 0.5582, 0.4486], ["O", 0.7036, 0.821, 0.1293], ["O", 0.4037, 0.5787, 0.5995], ["Si", 0.3264, 0.4838, 0.6684], ["O", 0.5075, 0.4146, 0.159], ["O", 0.1388, 0.7211, 0.7964], ["O", 0.6125, 0.1715, 0.7589], ["O", 0.3491, 0.0199, 0.5345], ["O", 0.1273, 0.9426, 0.553], ["O", 0.4974, 0.2511, 0.5647], ["Si", 0.6009, 0.1739, 0.6196], ["O", 0.1315, 0.8879, 0.1698], ["O", 0.549, 0.5135, 0.9542], ["O", 0.3954, 0.4329, 0.7746], ["O", 0.9017, 0.3038, 0.461], ["O", 0.1123, 0.9145, 0.8747], ["Si", 0.4059, 0.4884, 0.9038], ["Si", 0.6878, 0.225, 0.8635], ["Si", 0.8061, 0.3319, 0.5546], ["O", 0.6147, 0.2202, 0.981], ["Zn", 0.266, 0.6825, 0.9233], ["O", 0.3327, 0.2643, 0.3931], ["O", 0.1771, 0.1515, 0.5059], ["O", 0.2862, 0.7388, 0.0808], ["O", 0.5064, 0.8118, 0.014], ["Si", 0.8172, 0.67, 0.8024], ["O", 0.6336, 0.2414, 0.3256], ["Si", 0.0389, 0.7868, 0.8913], ["Si", 0.8506, 0.4042, 0.7985], ["Zn", 0.6031, 0.3934, 0.312], ["O", 0.098, 0.2977, 0.3516], ["O", 0.3449, 0.9473, 0.1134], ["O", 0.2089, 0.1162, 0.2716], ["O", 0.7176, 0.7195, 0.887], ["Si", 0.4782, 0.5742, 0.485], ["Si", 0.4054, 0.3299, 0.0988], ["O", 0.0027, 0.6227, 0.6288], ["Zn", 0.012, 0.0105, 0.9914], ["Si", 0.5792, 0.7705, 0.1315], ["O", 0.0133, 0.1618, 0.0079], ["Si", 0.8915, 0.6897, 0.5784], ["O", 0.4732, 0.8594, 0.4612], ["O", 0.9267, 0.5368, 0.0817], ["O", 0.4746, 0.4386, 0.4373], ["Zn", 0.2202, 0.4838, 0.115], ["O", 0.5671, 0.6335, 0.1345], ["O", 0.571, 0.0428, 0.5791], ["O", 0.9485, 0.8664, 0.9849], ["Si", 0.4772, 0.998, 0.4857], ["Si", 0.2639, 0.8423, 0.1622], ["O", 0.9057, 0.4003, 0.259], ["O", 0.6062, 0.6209, 0.5063], ["Si", 0.0232, 0.6327, 0.1133], ["O", 0.2817, 0.3408, 0.1561], ["O", 0.4128, 0.3563, 0.9661], ["O", 0.3006, 0.8185, 0.3035], ["Si", 0.134, 0.6518, 0.6717], ["Si", 0.8762, 0.0513, 0.3248], ["Zn", 0.8017, 0.8149, 0.011], ["Si", 0.591, 0.5064, 0.087], ["Si", 0.2291, 0.9952, 0.8565], ["Si", 0.2039, 0.206, 0.3753], ["O", 0.6186, 0.078, 0.1634], ["O", 0.8106, 0.1624, 0.8959], ["O", 0.8367, 0.6338, 0.4634], ["O", 0.1975, 0.7163, 0.569], ["Si", 0.4194, 0.9213, 0.9947], ["O", 0.5137, 0.8178, 0.2437], ["O", 0.7232, 0.3556, 0.8313], ["Si", 0.0104, 0.9088, 0.4884], ["O", 0.8755, 0.3732, 0.6668], ["O", 0.7846, 0.6826, 0.6682], ["O", 0.7202, 0.4667, 0.1083], ["O", 0.6879, 0.529, 0.32], ["Si", 0.5462, 0.1299, 0.0588], ["O", 0.7246, 0.2206, 0.5757], ["O", 0.3386, 0.9051, 0.8814], ["O", 0.436, 0.1938, 0.1176], ["O", 0.2302, 0.087, 0.9574], ["Zn", 0.5586, 0.681, 0.8825], ["O", 0.419, 0.6545, 0.3858], ["O", 0.9599, 0.7356, 0.1868], ["Zn", 0.1992, 0.7545, 0.4209], ["O", 0.9188, 0.1744, 0.2811], ["O", 0.2839, 0.5229, 0.9704], ["O", 0.8579, 0.3095, 0.067], ["O", 0.9299, 0.8224, 0.558], ["O", 0.5116, 0.0543, 0.3637], ["O", 0.2014, 0.5334, 0.6996]]}, "structure_after_r2scan": {"lattice_angstrom": [[11.423, -0.248, -0.279], [-0.248, 11.846, 0.122], [-0.279, 0.122, 11.581]], "sites_fractional": [["O", 0.1167, 0.5675, 0.1847], ["O", 0.946, 0.0257, 0.4435], ["O", 0.9261, 0.9592, 0.2311], ["O", 0.7307, 0.4274, 0.5023], ["Si", 0.2249, 0.0398, 0.5851], ["Si", 0.9526, 0.2936, 0.3418], ["Si", 0.0229, 0.8634, 0.2383], ["Si", 0.8458, 0.4344, 0.1424], ["O", 0.9276, 0.7575, 0.8033], ["O", 0.0654, 0.852, 0.3788], ["O", 0.2504, 0.052, 0.7239], ["Si", 0.3963, 0.324, 0.4959], ["O", 0.5058, 0.0393, 0.9722], ["O", 0.863, 0.5393, 0.8275], ["O", 0.9618, 0.341, 0.8735], ["Zn", 0.1843, 0.1668, 0.1112], ["Si", 0.4489, 0.7812, 0.3491], ["O", 0.0536, 0.6907, 0.9936], ["O", 0.2993, 0.3758, 0.5731], ["Si", 0.6238, 0.106, 0.3045], ["O", 0.7398, 0.0362, 0.3454], ["Si", 0.922, 0.2486, 0.9723], ["O", 0.4094, 0.6321, 0.8513], ["Si", 0.7177, 0.5506, 0.4392], ["O", 0.7223, 0.8149, 0.1264], ["O", 0.4021, 0.5746, 0.59], ["Si", 0.3188, 0.4832, 0.6584], ["O", 0.4863, 0.4177, 0.1586], ["O", 0.1423, 0.709, 0.8066], ["O", 0.6095, 0.171, 0.7684], ["O", 0.3384, 0.9926, 0.522], ["O", 0.118, 0.9439, 0.5742], ["O", 0.4871, 0.2479, 0.5731], ["Si", 0.5937, 0.1728, 0.628], ["O", 0.1414, 0.8993, 0.1725], ["O", 0.5445, 0.5043, 0.9527], ["O", 0.3883, 0.4363, 0.77], ["O", 0.9017, 0.2869, 0.4689], ["O", 0.1144, 0.9072, 0.8438], ["Si", 0.399, 0.4854, 0.901], ["Si", 0.6896, 0.2302, 0.8716], ["Si", 0.8072, 0.3269, 0.5548], ["O", 0.6168, 0.2322, 0.9871], ["Zn", 0.2731, 0.6821, 0.9319], ["O", 0.3294, 0.2612, 0.3887], ["O", 0.1827, 0.1461, 0.5072], ["O", 0.2792, 0.7433, 0.0854], ["O", 0.5155, 0.8178, 0.0149], ["Si", 0.8211, 0.6652, 0.7955], ["O", 0.6355, 0.2359, 0.3332], ["Si", 0.0421, 0.7875, 0.8868], ["Si", 0.8606, 0.4069, 0.7985], ["Zn", 0.5955, 0.3818, 0.3114], ["O", 0.0948, 0.2986, 0.3571], ["O", 0.3628, 0.9457, 0.1172], ["O", 0.1838, 0.1183, 0.27], ["O", 0.7238, 0.7094, 0.8809], ["Si", 0.479, 0.5666, 0.4797], ["Si", 0.3921, 0.323, 0.0909], ["O", 0.0093, 0.6393, 0.6185], ["Zn", 0.036, 0.0183, 0.9771], ["Si", 0.5921, 0.7676, 0.1301], ["O", 0.0214, 0.1683, 0.0252], ["Si", 0.8887, 0.6911, 0.5689], ["O", 0.4859, 0.8518, 0.4644], ["O", 0.9006, 0.5545, 0.0978], ["O", 0.4712, 0.4328, 0.4375], ["Zn", 0.207, 0.4744, 0.1078], ["O", 0.5748, 0.6322, 0.1214], ["O", 0.561, 0.0428, 0.5882], ["O", 0.9606, 0.8764, 0.9748], ["Si", 0.4753, 0.9877, 0.4865], ["Si", 0.2712, 0.8483, 0.1637], ["O", 0.8954, 0.4013, 0.2729], ["O", 0.6126, 0.6074, 0.5071], ["Si", 0.0177, 0.6371, 0.1187], ["O", 0.2602, 0.3237, 0.1365], ["O", 0.3967, 0.3503, 0.9575], ["O", 0.3137, 0.8221, 0.3058], ["Si", 0.143, 0.6607, 0.6736], ["Si", 0.8768, 0.0512, 0.3203], ["Zn", 0.8127, 0.8155, 0.0029], ["Si", 0.5834, 0.5014, 0.0894], ["Si", 0.2318, 0.9908, 0.8512], ["Si", 0.1957, 0.2031, 0.375], ["O", 0.6177, 0.082, 0.1665], ["O", 0.8133, 0.1702, 0.9116], ["O", 0.8373, 0.6293, 0.4529], ["O", 0.2187, 0.7378, 0.5879], ["Si", 0.43, 0.9251, 0.9984], ["O", 0.5336, 0.8068, 0.2466], ["O", 0.7305, 0.3571, 0.8312], ["Si", 0.006, 0.9138, 0.4902], ["O", 0.8795, 0.3786, 0.6661], ["O", 0.7845, 0.6716, 0.6592], ["O", 0.7058, 0.4423, 0.1149], ["O", 0.6696, 0.5272, 0.3114], ["Si", 0.5446, 0.1386, 0.0608], ["O", 0.7194, 0.2205, 0.5855], ["O", 0.3411, 0.9079, 0.8858], ["O", 0.4361, 0.1969, 0.1181], ["O", 0.207, 0.0721, 0.9569], ["Zn", 0.5627, 0.674, 0.8811], ["O", 0.4253, 0.6492, 0.3782], ["O", 0.9755, 0.7413, 0.197], ["Zn", 0.2227, 0.7996, 0.4457], ["O", 0.9106, 0.1772, 0.2757], ["O", 0.2837, 0.5209, 0.9738], ["O", 0.8782, 0.3259, 0.0718], ["O", 0.9131, 0.8253, 0.5429], ["O", 0.5085, 0.0478, 0.3656], ["O", 0.1966, 0.5359, 0.6857]]}, "run_times": ["r²SCAN and HSE06 on the channel's crystal in our DFT code (8 atoms): 8 s on 16 vCPUs (Intel Xeon).", "melt, quench and vibrations of the glass with PET-MAD, 6 runs (112 atoms): 1,899 to 2,480 s each on 4 vCPUs (AMD EPYC).", "r²SCAN relaxation of the glass in our DFT code, 6 runs (112 atoms): 128 to 332 s each on 16 vCPUs (AMD EPYC).", "levels of the glass in our DFT code, once with HSE06 and twice with dielectric-dependent PBE0, 6 runs (112 atoms): 210 to 525 s each on 16 vCPUs (AMD EPYC, Intel Xeon).", "melt and quench of the insulator on the channel with PET-MAD, 10 runs (292 atoms): 626 to 8,616 s each on 16 vCPUs (AMD EPYC, Intel Xeon).", "r²SCAN relaxation of the stack in our DFT code, 10 runs (388 atoms): 151 to 370 s each on 16 vCPUs (AMD EPYC, Intel Xeon)."]}